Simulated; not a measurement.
{"formula": "CuV2O6", "space_group": "C2/m", "property": "magnetic ground state among collinear orders", "method": {"name": "r²SCAN", "program": "dft", "known_error": "On insulators without a U in our tests, it told rightly whether a magnet has a net moment or is an antiferromagnet in 124 of 135, missed measured ordered moments by 0.4 μB on average, and gave an order to 9 of 22 that really have none. Its competing phases and elements may have used any of our builds. Put on one zero, their energies agreed within 0.13 meV per atom in nine of ten, but about one magnetic run in fifty ended in another state."}, "notes": ["The moments are spins alone, and a site's is that within a sphere whose radius is about 0.4 of its atom's shortest bond.", "A label such as O1 counts that element's sites, in the structure's order."], "caution": "Some of these results are doubtful; see the notes after them.", "structure": {"cell": {"a": 9.197, "b": 3.502, "c": 6.507, "beta": 109.03}, "sites": [["Cu", "2a", 0, 0, 0], ["V", "4i", 0.1985, 0, 0.6646], ["O", "4i", 0.0371, 0, 0.7337], ["O", "4i", 0.3034, 0, 0.4279], ["O", "4i", 0.3464, 0, 0.8919]], "relaxed_in": "r²SCAN", "starting_structure": "a calculated one from the Alexandria database"}, "values": {"magnetic_order": "antiferromagnetic", "kind_of_order_is_decided_in_this_method": true, "net_moment_μB_per_formula_unit": 0.0, "site_moments_μB": {"Cu": [0.66, -0.66], "O1": [0.06, -0.06]}, "list_of_orders": [{"order": "the ground state's order (spins opposed in none of the Cu–Cu pairs at 3.50 Å, all at 4.92 Å and all at 6.51 Å)", "energy_meV_per_magnetic_atom": -4.0}, {"order": "spins opposed in none of the Cu–Cu pairs at 3.50 Å, none at 4.92 Å and all at 6.51 Å", "energy_meV_per_magnetic_atom": -2.8}, {"order": "spins opposed in half of the Cu–Cu pairs at 3.50 Å, 3/4 at 4.92 Å and all at 6.51 Å", "energy_meV_per_magnetic_atom": -2.4}, {"order": "spins opposed in half of the Cu–Cu pairs at 3.50 Å, 1/4 at 4.92 Å and all at 6.51 Å", "energy_meV_per_magnetic_atom": -1.7}, {"order": "spins opposed in all of the Cu–Cu pairs at 3.50 Å, half at 4.92 Å and all at 6.51 Å", "energy_meV_per_magnetic_atom": -0.7}, {"order": "parallel spins", "energy_meV_per_magnetic_atom": 0}]}, "ground_state": {"method": "r²SCAN", "program": "dft", "energy_above_hull_meV_per_atom": 8}, "notes_on_the_results": {"notes": ["By their coarse meshes of k-points, the list's energies can be several meV off.", "In a separate calculation of its elastic constants at 0 K, a strain lowered the structure's energy, so it came out mechanically unstable. These values are for it undistorted.", "The crystal lies 8 meV per atom above another structure of this formula, one from the Materials Project in space group P-1.", "Spins are parallel out to 3.50 Å, and opposed in all of the Cu–Cu pairs at 4.92 Å and in all at 6.51 Å.", "This is the lowest state found from 13 collinear starts. The list's distances and energies, per Cu, are from rougher runs with fewer k-points, on the structure relaxed from parallel spins. With the full k-points, and relaxed only where that promised a gain, this state lies 4.0 meV per Cu below parallel spins. Relaxing this order promised next to no gain, so its structure is the one to which the parallel start relaxed. The list leaves out further states, from −1.3 up.", "Without a U, the gap in r²SCAN of a compound with moments on an open d shell can be several times too narrow."]}}